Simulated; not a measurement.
{"series": "3 H, at the vacancy that Si77 leaves in a stack of HfO₂/SiO₂ on Si(001), and in stacks of the same bonding, by the channel's share of Ge", "what_changes": "the channel's share of Ge", "about": "These values are gathered from the members' own records, and the series may have further members that aren't given here. A pair of members is compared in the methods that have both. The methods disagree on it if two put it in opposite orders, each by more than any stated margin, and it's otherwise too close to tell if one is within that margin. Signs are counted likewise. A percentage is null where the mean size is within the margin. Agreement between methods doesn't show that they're right.", "quantities": [{"quantity": "the binding energy against the free atoms or radicals, in eV, with the Fermi level at mid-gap in the material that each member names", "methods_and_checks": [{"for": ["0%: a vacancy of Si, with Si"], "about": "Plane-wave PAW DFT, with waves that fade out about a cutoff of 510 eV and end at 561, the one k-point (¼, ¼, ¼) and 0.01 eV of Gaussian smearing. The meta-GGA r²SCAN and the screened hybrid HSE06 each relaxed all the atoms, at a fixed lattice. The learned potential PET-MAD proposed the forms. Each defect is in its lowest held charge, and a group such as OH is whole unless a note says otherwise. A layer's band edges are calculated apart, in the same functional on a k-mesh, and lined up by the potential at its inner atoms. They are the bulk material's, and lack a thin layer's confinement, though a monolayer's are those of the lone sheet. A crystal's have r²SCAN's shift from spin–orbit coupling, which nothing else has, and a glass's lie in the tails of its bands. Against 10 measured activation energies of H₂'s reaction with dangling bonds and of the H's loss, with zero-point terms, HSE06 was 0.35 eV off on average (16% of their size). That missed our marks, but beat predicting no change between like cases. The others' mean misses were: HISS 0.36 eV (17%), r²SCAN 0.39 eV (18%). At the Si and Ge of a channel, its barriers counted from H₂ in the gas were on average 0.33 eV too low (21%), and its energies to free an H atom 0.48 eV too high (18%). Some of the measured barriers count from H₂ dissolved in the oxide, which could move that first error by 0.1 eV (6%) either way. Those are all in Si, SiGe, SiC or SiO₂, and no other material's, passivant's or step's energy was checked. r²SCAN's anharmonic X–H stretches were on average 2.6% from 12 measured ones, some of them on free surfaces. That failed our check, as it did no better between like cases than predicting no change. Against 10 measured levels of dangling bonds at Si and SiC under SiO₂, HSE06 was 0.58 eV off on average (28% of the gap). That failed our check, as it did no better between like cases than predicting no change. On Si its +1/0 levels were on average 0.31 eV too low (28%), and its 0/−1 levels 0.13 eV too high (12%). On SiC those of a C adatom over a second-layer C, which may not be the measured centre, were 2.01 eV too high (62%). Against 46 measured levels of main-group defects in bulk crystals, placed in the middle of such stacks' channels, HSE06 gave a value for 43, and was 0.13 eV off on average (7% of the gap). That missed our marks, but beat predicting no change between like cases. Against 24 measured levels of transition metals placed likewise, HSE06 was 0.18 eV off on average (13% of the gap). That passed our check. Against 9 measured levels in insulators, which are less surely assigned, HSE06 gave a value for 7, and was 0.54 eV off on average (8% of the insulator's calculated gap), mostly too low. That missed our marks, but beat predicting no change between like cases. Against 36 measured valence offsets at insulators, HSE06 was 0.73 eV off on average (36% of their size), mostly too low. That missed our marks, but beat predicting no change between like cases. HSE06's isotropic hyperfine couplings were a median of 22% from 9 measured ones. That missed our marks, but beat predicting no change between like cases. For HfO₂/SiO₂ on Si(001), the HSE06 barrier for holes from Si into amorphous SiO₂, as a mean over its interfaces, is 0.61 eV (14%) under the median of 4 laboratories' measurements. For HfO₂/SiO₂ on Si(001), the HSE06 barrier for holes from amorphous HfO₂ into amorphous SiO₂, as a mean over its interfaces, is 0.54 eV (53%) under the median of 2 laboratories' measurements. For HfO₂/SiO₂ on Si(001), the HSE06 barrier for electrons from the valence edge of Si into amorphous SiO₂, as a mean over its interfaces, is 0.63 eV (15%) under the median of 2 laboratories' measurements. "}, {"for": ["25%: a vacancy of Si, with Si₀.₇₅Ge₀.₂₅"], "about": "Plane-wave PAW DFT, with waves that fade out about a cutoff of 510 eV and end at 561, the one k-point (¼, ¼, ¼) and 0.01 eV of Gaussian smearing. The meta-GGA r²SCAN and the screened hybrid HSE06 each relaxed all the atoms, at a fixed lattice. The learned potential PET-MAD proposed the forms. Each defect is in its lowest held charge, and a group such as OH is whole unless a note says otherwise. A layer's band edges are calculated apart, in the same functional on a k-mesh, and lined up by the potential at its inner atoms. They are the bulk material's, and lack a thin layer's confinement, though a monolayer's are those of the lone sheet. A crystal's have r²SCAN's shift from spin–orbit coupling, which nothing else has, and a glass's lie in the tails of its bands. Against 10 measured activation energies of H₂'s reaction with dangling bonds and of the H's loss, with zero-point terms, HSE06 was 0.35 eV off on average (16% of their size). That missed our marks, but beat predicting no change between like cases. The others' mean misses were: HISS 0.36 eV (17%), r²SCAN 0.39 eV (18%). At the Si and Ge of a channel, its barriers counted from H₂ in the gas were on average 0.33 eV too low (21%), and its energies to free an H atom 0.48 eV too high (18%). Some of the measured barriers count from H₂ dissolved in the oxide, which could move that first error by 0.1 eV (6%) either way. Those are all in Si, SiGe, SiC or SiO₂, and no other material's, passivant's or step's energy was checked. r²SCAN's anharmonic X–H stretches were on average 2.6% from 12 measured ones, some of them on free surfaces. That failed our check, as it did no better between like cases than predicting no change. Against 10 measured levels of dangling bonds at Si and SiC under SiO₂, HSE06 was 0.58 eV off on average (28% of the gap). That failed our check, as it did no better between like cases than predicting no change. On Si its +1/0 levels were on average 0.31 eV too low (28%), and its 0/−1 levels 0.13 eV too high (12%). On SiC those of a C adatom over a second-layer C, which may not be the measured centre, were 2.01 eV too high (62%). Against 46 measured levels of main-group defects in bulk crystals, placed in the middle of such stacks' channels, HSE06 gave a value for 43, and was 0.13 eV off on average (7% of the gap). That missed our marks, but beat predicting no change between like cases. Against 24 measured levels of transition metals placed likewise, HSE06 was 0.18 eV off on average (13% of the gap). That passed our check. Against 9 measured levels in insulators, which are less surely assigned, HSE06 gave a value for 7, and was 0.54 eV off on average (8% of the insulator's calculated gap), mostly too low. That missed our marks, but beat predicting no change between like cases. Against 36 measured valence offsets at insulators, HSE06 was 0.73 eV off on average (36% of their size), mostly too low. That missed our marks, but beat predicting no change between like cases. HSE06's isotropic hyperfine couplings were a median of 22% from 9 measured ones. That missed our marks, but beat predicting no change between like cases. For HfO₂/SiO₂ on Si₀.₇₅Ge₀.₂₅(001), the HSE06 barrier for holes from amorphous HfO₂ into amorphous SiO₂, as a mean over its interfaces, is 0.54 eV (53%) under the median of 2 laboratories' measurements. "}], "members": [{"member": "0%: a vacancy of Si, with Si", "note": "Bare: In r²SCAN charge +1 lies 0.48 eV lower, by its relaxation alone, once the defect has moved to a site nearby, which isn't counted here. Bare: In r²SCAN charge 0 lies 0.45 eV lower, by its relaxation alone, once the defect has moved to a site nearby, which isn't counted here. Bare: In r²SCAN charge −1 lies 0.15 eV lower, by its relaxation alone, once the defect has moved to a site nearby, which isn't counted here.", "HSE06": 9.28, "HISS": 9.91, "r²SCAN": 9.43}, {"member": "25%: a vacancy of Si, with Si₀.₇₅Ge₀.₂₅", "note": "At mid-gap HSE06 has the charge −2 when bare, and 0 with the passivant. Bare: In HSE06's charge −2 every held start rebonded, so that the defect left the site at which it was made, or spread into the glass. A level to a charge that stayed includes that rearrangement, which needn't be undone when the carrier returns. Bare: In r²SCAN charge −1 lies 0.44 eV lower, by its relaxation alone, once the defect has moved to a site nearby, which isn't counted here.", "HSE06": 9.18, "HISS": 9.82, "r²SCAN": 9.16}], "agreement": {"margin": 0.05, "all methods": {"on_each_member's_sign": {"agree": 2, "disagree": 0}, "on_each_pair's_order": {"agree": 1, "disagree": 0}}, "HISS against HSE06": {"on_each_member's_sign": {"agree": 2, "disagree": 0}, "on_each_pair's_order": {"agree": 1, "disagree": 0}, "mean_difference": 0.635, "mean_absolute_difference_as_percent_of_the_mean_size": 6.9, "mean_absolute_difference_in_changes_between_members_as_percent_of_their_mean_size": 10.0}, "r²SCAN against HSE06": {"on_each_member's_sign": {"agree": 2, "disagree": 0}, "on_each_pair's_order": {"agree": 1, "disagree": 0}, "mean_difference": 0.065, "mean_absolute_difference_as_percent_of_the_mean_size": 0.9, "mean_absolute_difference_in_changes_between_members_as_percent_of_their_mean_size": 170.0}}}, {"quantity": "the energy that passivation takes up, in eV, with atoms exchanged with their elements and the Fermi level at mid-gap in the material that each member names", "methods_and_checks": [{"for": ["0%: a vacancy of Si, with Si"], "about": "Plane-wave PAW DFT, with waves that fade out about a cutoff of 510 eV and end at 561, the one k-point (¼, ¼, ¼) and 0.01 eV of Gaussian smearing. The meta-GGA r²SCAN and the screened hybrid HSE06 each relaxed all the atoms, at a fixed lattice. The learned potential PET-MAD proposed the forms. Each defect is in its lowest held charge, and a group such as OH is whole unless a note says otherwise. A layer's band edges are calculated apart, in the same functional on a k-mesh, and lined up by the potential at its inner atoms. They are the bulk material's, and lack a thin layer's confinement, though a monolayer's are those of the lone sheet. A crystal's have r²SCAN's shift from spin–orbit coupling, which nothing else has, and a glass's lie in the tails of its bands. Against 10 measured activation energies of H₂'s reaction with dangling bonds and of the H's loss, with zero-point terms, HSE06 was 0.35 eV off on average (16% of their size). That missed our marks, but beat predicting no change between like cases. The others' mean misses were: HISS 0.36 eV (17%), r²SCAN 0.39 eV (18%). At the Si and Ge of a channel, its barriers counted from H₂ in the gas were on average 0.33 eV too low (21%), and its energies to free an H atom 0.48 eV too high (18%). Some of the measured barriers count from H₂ dissolved in the oxide, which could move that first error by 0.1 eV (6%) either way. Those are all in Si, SiGe, SiC or SiO₂, and no other material's, passivant's or step's energy was checked. r²SCAN's anharmonic X–H stretches were on average 2.6% from 12 measured ones, some of them on free surfaces. That failed our check, as it did no better between like cases than predicting no change. Against 10 measured levels of dangling bonds at Si and SiC under SiO₂, HSE06 was 0.58 eV off on average (28% of the gap). That failed our check, as it did no better between like cases than predicting no change. On Si its +1/0 levels were on average 0.31 eV too low (28%), and its 0/−1 levels 0.13 eV too high (12%). On SiC those of a C adatom over a second-layer C, which may not be the measured centre, were 2.01 eV too high (62%). Against 46 measured levels of main-group defects in bulk crystals, placed in the middle of such stacks' channels, HSE06 gave a value for 43, and was 0.13 eV off on average (7% of the gap). That missed our marks, but beat predicting no change between like cases. Against 24 measured levels of transition metals placed likewise, HSE06 was 0.18 eV off on average (13% of the gap). That passed our check. Against 9 measured levels in insulators, which are less surely assigned, HSE06 gave a value for 7, and was 0.54 eV off on average (8% of the insulator's calculated gap), mostly too low. That missed our marks, but beat predicting no change between like cases. Against 36 measured valence offsets at insulators, HSE06 was 0.73 eV off on average (36% of their size), mostly too low. That missed our marks, but beat predicting no change between like cases. HSE06's isotropic hyperfine couplings were a median of 22% from 9 measured ones. That missed our marks, but beat predicting no change between like cases. For HfO₂/SiO₂ on Si(001), the HSE06 barrier for holes from Si into amorphous SiO₂, as a mean over its interfaces, is 0.61 eV (14%) under the median of 4 laboratories' measurements. For HfO₂/SiO₂ on Si(001), the HSE06 barrier for holes from amorphous HfO₂ into amorphous SiO₂, as a mean over its interfaces, is 0.54 eV (53%) under the median of 2 laboratories' measurements. For HfO₂/SiO₂ on Si(001), the HSE06 barrier for electrons from the valence edge of Si into amorphous SiO₂, as a mean over its interfaces, is 0.63 eV (15%) under the median of 2 laboratories' measurements. "}, {"for": ["25%: a vacancy of Si, with Si₀.₇₅Ge₀.₂₅"], "about": "Plane-wave PAW DFT, with waves that fade out about a cutoff of 510 eV and end at 561, the one k-point (¼, ¼, ¼) and 0.01 eV of Gaussian smearing. The meta-GGA r²SCAN and the screened hybrid HSE06 each relaxed all the atoms, at a fixed lattice. The learned potential PET-MAD proposed the forms. Each defect is in its lowest held charge, and a group such as OH is whole unless a note says otherwise. A layer's band edges are calculated apart, in the same functional on a k-mesh, and lined up by the potential at its inner atoms. They are the bulk material's, and lack a thin layer's confinement, though a monolayer's are those of the lone sheet. A crystal's have r²SCAN's shift from spin–orbit coupling, which nothing else has, and a glass's lie in the tails of its bands. Against 10 measured activation energies of H₂'s reaction with dangling bonds and of the H's loss, with zero-point terms, HSE06 was 0.35 eV off on average (16% of their size). That missed our marks, but beat predicting no change between like cases. The others' mean misses were: HISS 0.36 eV (17%), r²SCAN 0.39 eV (18%). At the Si and Ge of a channel, its barriers counted from H₂ in the gas were on average 0.33 eV too low (21%), and its energies to free an H atom 0.48 eV too high (18%). Some of the measured barriers count from H₂ dissolved in the oxide, which could move that first error by 0.1 eV (6%) either way. Those are all in Si, SiGe, SiC or SiO₂, and no other material's, passivant's or step's energy was checked. r²SCAN's anharmonic X–H stretches were on average 2.6% from 12 measured ones, some of them on free surfaces. That failed our check, as it did no better between like cases than predicting no change. Against 10 measured levels of dangling bonds at Si and SiC under SiO₂, HSE06 was 0.58 eV off on average (28% of the gap). That failed our check, as it did no better between like cases than predicting no change. On Si its +1/0 levels were on average 0.31 eV too low (28%), and its 0/−1 levels 0.13 eV too high (12%). On SiC those of a C adatom over a second-layer C, which may not be the measured centre, were 2.01 eV too high (62%). Against 46 measured levels of main-group defects in bulk crystals, placed in the middle of such stacks' channels, HSE06 gave a value for 43, and was 0.13 eV off on average (7% of the gap). That missed our marks, but beat predicting no change between like cases. Against 24 measured levels of transition metals placed likewise, HSE06 was 0.18 eV off on average (13% of the gap). That passed our check. Against 9 measured levels in insulators, which are less surely assigned, HSE06 gave a value for 7, and was 0.54 eV off on average (8% of the insulator's calculated gap), mostly too low. That missed our marks, but beat predicting no change between like cases. Against 36 measured valence offsets at insulators, HSE06 was 0.73 eV off on average (36% of their size), mostly too low. That missed our marks, but beat predicting no change between like cases. HSE06's isotropic hyperfine couplings were a median of 22% from 9 measured ones. That missed our marks, but beat predicting no change between like cases. For HfO₂/SiO₂ on Si₀.₇₅Ge₀.₂₅(001), the HSE06 barrier for holes from amorphous HfO₂ into amorphous SiO₂, as a mean over its interfaces, is 0.54 eV (53%) under the median of 2 laboratories' measurements. "}], "members": [{"member": "0%: a vacancy of Si, with Si", "note": "Bare: In r²SCAN charge +1 lies 0.48 eV lower, by its relaxation alone, once the defect has moved to a site nearby, which isn't counted here. Bare: In r²SCAN charge 0 lies 0.45 eV lower, by its relaxation alone, once the defect has moved to a site nearby, which isn't counted here. Bare: In r²SCAN charge −1 lies 0.15 eV lower, by its relaxation alone, once the defect has moved to a site nearby, which isn't counted here.", "HSE06": -2.48, "HISS": -3.12, "r²SCAN": -2.43}, {"member": "25%: a vacancy of Si, with Si₀.₇₅Ge₀.₂₅", "note": "At mid-gap HSE06 has the charge −2 when bare, and 0 with the passivant. Bare: In HSE06's charge −2 every held start rebonded, so that the defect left the site at which it was made, or spread into the glass. A level to a charge that stayed includes that rearrangement, which needn't be undone when the carrier returns. Bare: In r²SCAN charge −1 lies 0.44 eV lower, by its relaxation alone, once the defect has moved to a site nearby, which isn't counted here.", "HSE06": -2.39, "HISS": -3.03, "r²SCAN": -2.15}], "agreement": {"margin": 0.05, "all methods": {"on_each_member's_sign": {"agree": 2, "disagree": 0}, "on_each_pair's_order": {"agree": 1, "disagree": 0}}, "HISS against HSE06": {"on_each_member's_sign": {"agree": 2, "disagree": 0}, "on_each_pair's_order": {"agree": 1, "disagree": 0}, "mean_difference": -0.64, "mean_absolute_difference_as_percent_of_the_mean_size": 26.3, "mean_absolute_difference_in_changes_between_members_as_percent_of_their_mean_size": 0.0}, "r²SCAN against HSE06": {"on_each_member's_sign": {"agree": 2, "disagree": 0}, "on_each_pair's_order": {"agree": 1, "disagree": 0}, "mean_difference": 0.145, "mean_absolute_difference_as_percent_of_the_mean_size": 6.0, "mean_absolute_difference_in_changes_between_members_as_percent_of_their_mean_size": 211.1}}}, {"quantity": "the level +1/0 with the passivant, in eV over the valence edge of the material that each member names", "methods_and_checks": [{"for": ["0%: a vacancy of Si, with Si"], "about": "Plane-wave PAW DFT, with waves that fade out about a cutoff of 510 eV and end at 561, the one k-point (¼, ¼, ¼) and 0.01 eV of Gaussian smearing. The meta-GGA r²SCAN and the screened hybrid HSE06 each relaxed all the atoms, at a fixed lattice. The learned potential PET-MAD proposed the forms. Each defect is in its lowest held charge, and a group such as OH is whole unless a note says otherwise. A layer's band edges are calculated apart, in the same functional on a k-mesh, and lined up by the potential at its inner atoms. They are the bulk material's, and lack a thin layer's confinement, though a monolayer's are those of the lone sheet. A crystal's have r²SCAN's shift from spin–orbit coupling, which nothing else has, and a glass's lie in the tails of its bands. Against 10 measured activation energies of H₂'s reaction with dangling bonds and of the H's loss, with zero-point terms, HSE06 was 0.35 eV off on average (16% of their size). That missed our marks, but beat predicting no change between like cases. The others' mean misses were: HISS 0.36 eV (17%), r²SCAN 0.39 eV (18%). At the Si and Ge of a channel, its barriers counted from H₂ in the gas were on average 0.33 eV too low (21%), and its energies to free an H atom 0.48 eV too high (18%). Some of the measured barriers count from H₂ dissolved in the oxide, which could move that first error by 0.1 eV (6%) either way. Those are all in Si, SiGe, SiC or SiO₂, and no other material's, passivant's or step's energy was checked. r²SCAN's anharmonic X–H stretches were on average 2.6% from 12 measured ones, some of them on free surfaces. That failed our check, as it did no better between like cases than predicting no change. Against 10 measured levels of dangling bonds at Si and SiC under SiO₂, HSE06 was 0.58 eV off on average (28% of the gap). That failed our check, as it did no better between like cases than predicting no change. On Si its +1/0 levels were on average 0.31 eV too low (28%), and its 0/−1 levels 0.13 eV too high (12%). On SiC those of a C adatom over a second-layer C, which may not be the measured centre, were 2.01 eV too high (62%). Against 46 measured levels of main-group defects in bulk crystals, placed in the middle of such stacks' channels, HSE06 gave a value for 43, and was 0.13 eV off on average (7% of the gap). That missed our marks, but beat predicting no change between like cases. Against 24 measured levels of transition metals placed likewise, HSE06 was 0.18 eV off on average (13% of the gap). That passed our check. Against 9 measured levels in insulators, which are less surely assigned, HSE06 gave a value for 7, and was 0.54 eV off on average (8% of the insulator's calculated gap), mostly too low. That missed our marks, but beat predicting no change between like cases. Against 36 measured valence offsets at insulators, HSE06 was 0.73 eV off on average (36% of their size), mostly too low. That missed our marks, but beat predicting no change between like cases. HSE06's isotropic hyperfine couplings were a median of 22% from 9 measured ones. That missed our marks, but beat predicting no change between like cases. For HfO₂/SiO₂ on Si(001), the HSE06 barrier for holes from Si into amorphous SiO₂, as a mean over its interfaces, is 0.61 eV (14%) under the median of 4 laboratories' measurements. For HfO₂/SiO₂ on Si(001), the HSE06 barrier for holes from amorphous HfO₂ into amorphous SiO₂, as a mean over its interfaces, is 0.54 eV (53%) under the median of 2 laboratories' measurements. For HfO₂/SiO₂ on Si(001), the HSE06 barrier for electrons from the valence edge of Si into amorphous SiO₂, as a mean over its interfaces, is 0.63 eV (15%) under the median of 2 laboratories' measurements. "}, {"for": ["25%: a vacancy of Si, with Si₀.₇₅Ge₀.₂₅"], "about": "Plane-wave PAW DFT, with waves that fade out about a cutoff of 510 eV and end at 561, the one k-point (¼, ¼, ¼) and 0.01 eV of Gaussian smearing. The meta-GGA r²SCAN and the screened hybrid HSE06 each relaxed all the atoms, at a fixed lattice. The learned potential PET-MAD proposed the forms. Each defect is in its lowest held charge, and a group such as OH is whole unless a note says otherwise. A layer's band edges are calculated apart, in the same functional on a k-mesh, and lined up by the potential at its inner atoms. They are the bulk material's, and lack a thin layer's confinement, though a monolayer's are those of the lone sheet. A crystal's have r²SCAN's shift from spin–orbit coupling, which nothing else has, and a glass's lie in the tails of its bands. Against 10 measured activation energies of H₂'s reaction with dangling bonds and of the H's loss, with zero-point terms, HSE06 was 0.35 eV off on average (16% of their size). That missed our marks, but beat predicting no change between like cases. The others' mean misses were: HISS 0.36 eV (17%), r²SCAN 0.39 eV (18%). At the Si and Ge of a channel, its barriers counted from H₂ in the gas were on average 0.33 eV too low (21%), and its energies to free an H atom 0.48 eV too high (18%). Some of the measured barriers count from H₂ dissolved in the oxide, which could move that first error by 0.1 eV (6%) either way. Those are all in Si, SiGe, SiC or SiO₂, and no other material's, passivant's or step's energy was checked. r²SCAN's anharmonic X–H stretches were on average 2.6% from 12 measured ones, some of them on free surfaces. That failed our check, as it did no better between like cases than predicting no change. Against 10 measured levels of dangling bonds at Si and SiC under SiO₂, HSE06 was 0.58 eV off on average (28% of the gap). That failed our check, as it did no better between like cases than predicting no change. On Si its +1/0 levels were on average 0.31 eV too low (28%), and its 0/−1 levels 0.13 eV too high (12%). On SiC those of a C adatom over a second-layer C, which may not be the measured centre, were 2.01 eV too high (62%). Against 46 measured levels of main-group defects in bulk crystals, placed in the middle of such stacks' channels, HSE06 gave a value for 43, and was 0.13 eV off on average (7% of the gap). That missed our marks, but beat predicting no change between like cases. Against 24 measured levels of transition metals placed likewise, HSE06 was 0.18 eV off on average (13% of the gap). That passed our check. Against 9 measured levels in insulators, which are less surely assigned, HSE06 gave a value for 7, and was 0.54 eV off on average (8% of the insulator's calculated gap), mostly too low. That missed our marks, but beat predicting no change between like cases. Against 36 measured valence offsets at insulators, HSE06 was 0.73 eV off on average (36% of their size), mostly too low. That missed our marks, but beat predicting no change between like cases. HSE06's isotropic hyperfine couplings were a median of 22% from 9 measured ones. That missed our marks, but beat predicting no change between like cases. For HfO₂/SiO₂ on Si₀.₇₅Ge₀.₂₅(001), the HSE06 barrier for holes from amorphous HfO₂ into amorphous SiO₂, as a mean over its interfaces, is 0.54 eV (53%) under the median of 2 laboratories' measurements. "}], "members": [{"member": "0%: a vacancy of Si, with Si", "note": "Bare: In r²SCAN charge +1 lies 0.48 eV lower, by its relaxation alone, once the defect has moved to a site nearby, which isn't counted here. Bare: In r²SCAN charge 0 lies 0.45 eV lower, by its relaxation alone, once the defect has moved to a site nearby, which isn't counted here. Bare: In r²SCAN charge −1 lies 0.15 eV lower, by its relaxation alone, once the defect has moved to a site nearby, which isn't counted here.", "HSE06": 0.22, "HISS": 0.29, "TASK": 0.06, "r²SCAN": 0.07}, {"member": "25%: a vacancy of Si, with Si₀.₇₅Ge₀.₂₅", "note": "Bare: In HSE06's charge −2 every held start rebonded, so that the defect left the site at which it was made, or spread into the glass. A level to a charge that stayed includes that rearrangement, which needn't be undone when the carrier returns. Bare: In r²SCAN charge −1 lies 0.44 eV lower, by its relaxation alone, once the defect has moved to a site nearby, which isn't counted here.", "HSE06": 0.01, "HISS": 0.04, "TASK": -0.12, "r²SCAN": -0.07}], "agreement": {"margin": 0.05, "HISS against HSE06": {"on_each_member's_sign": {"agree": 1, "disagree": 0, "too_close_to_tell": 1}, "on_each_pair's_order": {"agree": 1, "disagree": 0}, "mean_difference": 0.05, "mean_absolute_difference_as_percent_of_the_mean_size": 43.5, "mean_absolute_difference_in_changes_between_members_as_percent_of_their_mean_size": 19.0}, "TASK against HSE06": {"on_each_member's_sign": {"agree": 1, "disagree": 0, "too_close_to_tell": 1}, "on_each_pair's_order": {"agree": 1, "disagree": 0}, "mean_difference": -0.145, "mean_absolute_difference_as_percent_of_the_mean_size": 126.1, "mean_absolute_difference_in_changes_between_members_as_percent_of_their_mean_size": 14.3}, "r²SCAN against HSE06": {"on_each_member's_sign": {"agree": 1, "disagree": 0, "too_close_to_tell": 1}, "on_each_pair's_order": {"agree": 1, "disagree": 0}, "mean_difference": -0.115, "mean_absolute_difference_as_percent_of_the_mean_size": 100.0, "mean_absolute_difference_in_changes_between_members_as_percent_of_their_mean_size": 33.3}}}, {"quantity": "the level 0/−1 with the passivant, in eV over the valence edge of the material that each member names", "methods_and_checks": [{"for": ["0%: a vacancy of Si, with Si"], "about": "Plane-wave PAW DFT, with waves that fade out about a cutoff of 510 eV and end at 561, the one k-point (¼, ¼, ¼) and 0.01 eV of Gaussian smearing. The meta-GGA r²SCAN and the screened hybrid HSE06 each relaxed all the atoms, at a fixed lattice. The learned potential PET-MAD proposed the forms. Each defect is in its lowest held charge, and a group such as OH is whole unless a note says otherwise. A layer's band edges are calculated apart, in the same functional on a k-mesh, and lined up by the potential at its inner atoms. They are the bulk material's, and lack a thin layer's confinement, though a monolayer's are those of the lone sheet. A crystal's have r²SCAN's shift from spin–orbit coupling, which nothing else has, and a glass's lie in the tails of its bands. Against 10 measured activation energies of H₂'s reaction with dangling bonds and of the H's loss, with zero-point terms, HSE06 was 0.35 eV off on average (16% of their size). That missed our marks, but beat predicting no change between like cases. The others' mean misses were: HISS 0.36 eV (17%), r²SCAN 0.39 eV (18%). At the Si and Ge of a channel, its barriers counted from H₂ in the gas were on average 0.33 eV too low (21%), and its energies to free an H atom 0.48 eV too high (18%). Some of the measured barriers count from H₂ dissolved in the oxide, which could move that first error by 0.1 eV (6%) either way. Those are all in Si, SiGe, SiC or SiO₂, and no other material's, passivant's or step's energy was checked. r²SCAN's anharmonic X–H stretches were on average 2.6% from 12 measured ones, some of them on free surfaces. That failed our check, as it did no better between like cases than predicting no change. Against 10 measured levels of dangling bonds at Si and SiC under SiO₂, HSE06 was 0.58 eV off on average (28% of the gap). That failed our check, as it did no better between like cases than predicting no change. On Si its +1/0 levels were on average 0.31 eV too low (28%), and its 0/−1 levels 0.13 eV too high (12%). On SiC those of a C adatom over a second-layer C, which may not be the measured centre, were 2.01 eV too high (62%). Against 46 measured levels of main-group defects in bulk crystals, placed in the middle of such stacks' channels, HSE06 gave a value for 43, and was 0.13 eV off on average (7% of the gap). That missed our marks, but beat predicting no change between like cases. Against 24 measured levels of transition metals placed likewise, HSE06 was 0.18 eV off on average (13% of the gap). That passed our check. Against 9 measured levels in insulators, which are less surely assigned, HSE06 gave a value for 7, and was 0.54 eV off on average (8% of the insulator's calculated gap), mostly too low. That missed our marks, but beat predicting no change between like cases. Against 36 measured valence offsets at insulators, HSE06 was 0.73 eV off on average (36% of their size), mostly too low. That missed our marks, but beat predicting no change between like cases. HSE06's isotropic hyperfine couplings were a median of 22% from 9 measured ones. That missed our marks, but beat predicting no change between like cases. For HfO₂/SiO₂ on Si(001), the HSE06 barrier for holes from Si into amorphous SiO₂, as a mean over its interfaces, is 0.61 eV (14%) under the median of 4 laboratories' measurements. For HfO₂/SiO₂ on Si(001), the HSE06 barrier for holes from amorphous HfO₂ into amorphous SiO₂, as a mean over its interfaces, is 0.54 eV (53%) under the median of 2 laboratories' measurements. For HfO₂/SiO₂ on Si(001), the HSE06 barrier for electrons from the valence edge of Si into amorphous SiO₂, as a mean over its interfaces, is 0.63 eV (15%) under the median of 2 laboratories' measurements. "}, {"for": ["25%: a vacancy of Si, with Si₀.₇₅Ge₀.₂₅"], "about": "Plane-wave PAW DFT, with waves that fade out about a cutoff of 510 eV and end at 561, the one k-point (¼, ¼, ¼) and 0.01 eV of Gaussian smearing. The meta-GGA r²SCAN and the screened hybrid HSE06 each relaxed all the atoms, at a fixed lattice. The learned potential PET-MAD proposed the forms. Each defect is in its lowest held charge, and a group such as OH is whole unless a note says otherwise. A layer's band edges are calculated apart, in the same functional on a k-mesh, and lined up by the potential at its inner atoms. They are the bulk material's, and lack a thin layer's confinement, though a monolayer's are those of the lone sheet. A crystal's have r²SCAN's shift from spin–orbit coupling, which nothing else has, and a glass's lie in the tails of its bands. Against 10 measured activation energies of H₂'s reaction with dangling bonds and of the H's loss, with zero-point terms, HSE06 was 0.35 eV off on average (16% of their size). That missed our marks, but beat predicting no change between like cases. The others' mean misses were: HISS 0.36 eV (17%), r²SCAN 0.39 eV (18%). At the Si and Ge of a channel, its barriers counted from H₂ in the gas were on average 0.33 eV too low (21%), and its energies to free an H atom 0.48 eV too high (18%). Some of the measured barriers count from H₂ dissolved in the oxide, which could move that first error by 0.1 eV (6%) either way. Those are all in Si, SiGe, SiC or SiO₂, and no other material's, passivant's or step's energy was checked. r²SCAN's anharmonic X–H stretches were on average 2.6% from 12 measured ones, some of them on free surfaces. That failed our check, as it did no better between like cases than predicting no change. Against 10 measured levels of dangling bonds at Si and SiC under SiO₂, HSE06 was 0.58 eV off on average (28% of the gap). That failed our check, as it did no better between like cases than predicting no change. On Si its +1/0 levels were on average 0.31 eV too low (28%), and its 0/−1 levels 0.13 eV too high (12%). On SiC those of a C adatom over a second-layer C, which may not be the measured centre, were 2.01 eV too high (62%). Against 46 measured levels of main-group defects in bulk crystals, placed in the middle of such stacks' channels, HSE06 gave a value for 43, and was 0.13 eV off on average (7% of the gap). That missed our marks, but beat predicting no change between like cases. Against 24 measured levels of transition metals placed likewise, HSE06 was 0.18 eV off on average (13% of the gap). That passed our check. Against 9 measured levels in insulators, which are less surely assigned, HSE06 gave a value for 7, and was 0.54 eV off on average (8% of the insulator's calculated gap), mostly too low. That missed our marks, but beat predicting no change between like cases. Against 36 measured valence offsets at insulators, HSE06 was 0.73 eV off on average (36% of their size), mostly too low. That missed our marks, but beat predicting no change between like cases. HSE06's isotropic hyperfine couplings were a median of 22% from 9 measured ones. That missed our marks, but beat predicting no change between like cases. For HfO₂/SiO₂ on Si₀.₇₅Ge₀.₂₅(001), the HSE06 barrier for holes from amorphous HfO₂ into amorphous SiO₂, as a mean over its interfaces, is 0.54 eV (53%) under the median of 2 laboratories' measurements. "}], "members": [{"member": "0%: a vacancy of Si, with Si", "note": "Bare: In r²SCAN charge +1 lies 0.48 eV lower, by its relaxation alone, once the defect has moved to a site nearby, which isn't counted here. Bare: In r²SCAN charge 0 lies 0.45 eV lower, by its relaxation alone, once the defect has moved to a site nearby, which isn't counted here. Bare: In r²SCAN charge −1 lies 0.15 eV lower, by its relaxation alone, once the defect has moved to a site nearby, which isn't counted here.", "HSE06": 0.93, "HISS": 1.27, "TASK": 0.85, "r²SCAN": 0.72}, {"member": "25%: a vacancy of Si, with Si₀.₇₅Ge₀.₂₅", "note": "Bare: In HSE06's charge −2 every held start rebonded, so that the defect left the site at which it was made, or spread into the glass. A level to a charge that stayed includes that rearrangement, which needn't be undone when the carrier returns. Bare: In r²SCAN charge −1 lies 0.44 eV lower, by its relaxation alone, once the defect has moved to a site nearby, which isn't counted here.", "HSE06": 0.68, "HISS": 0.99, "TASK": 0.67, "r²SCAN": 0.5}], "agreement": {"margin": 0.05, "HISS against HSE06": {"on_each_member's_sign": {"agree": 2, "disagree": 0}, "on_each_pair's_order": {"agree": 1, "disagree": 0}, "mean_difference": 0.325, "mean_absolute_difference_as_percent_of_the_mean_size": 40.4, "mean_absolute_difference_in_changes_between_members_as_percent_of_their_mean_size": 12.0}, "TASK against HSE06": {"on_each_member's_sign": {"agree": 2, "disagree": 0}, "on_each_pair's_order": {"agree": 1, "disagree": 0}, "mean_difference": -0.045, "mean_absolute_difference_as_percent_of_the_mean_size": 5.6, "mean_absolute_difference_in_changes_between_members_as_percent_of_their_mean_size": 28.0}, "r²SCAN against HSE06": {"on_each_member's_sign": {"agree": 2, "disagree": 0}, "on_each_pair's_order": {"agree": 1, "disagree": 0}, "mean_difference": -0.195, "mean_absolute_difference_as_percent_of_the_mean_size": 24.2, "mean_absolute_difference_in_changes_between_members_as_percent_of_their_mean_size": 12.0}}}]}